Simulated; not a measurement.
{"formula": "CuSn(BO3)2", "space_group": "P-1", "property": "magnetic ground state among collinear orders", "method": {"name": "r²SCAN+U (U = 3 eV on Cu)", "program": "dft", "known_error": "It can choose the wrong order, or give one to a crystal that really has none, and on three antiferromagnets of divalent Cu in our tests, r²SCAN with a U made the strongest coupling 1.3 to 1.9 times the measured one. Its competing phases and elements may have used one too. Put on one zero, their energies agreed within 0.13 meV per atom in nine of ten, but about one magnetic run in fifty ended in another state."}, "notes": ["The moments are spins alone, and a site's is that within a sphere whose radius is about 0.4 of its atom's shortest bond.", "A label such as O1 counts that element's sites, in the structure's order.", "The values with spin–orbit coupling rest on a further run, with no atom moved and the spins started along c. All the others leave it out.", "In our tests on ten oxides and oxychlorides of divalent Cu, the gap in r²SCAN with a U missed measured ones by 0.4 eV on average, and was from 1.0 too narrow to 0.4 too wide."], "caution": "Some of these results are doubtful; see the notes after them.", "structure": {"cell": {"a": 4.665, "b": 4.695, "c": 5.516, "alpha": 89.06, "beta": 67.22, "gamma": 62.21}, "sites": [["Cu", "1a", 0, 0, 0], ["Sn", "1g", 0, 0.5, 0.5], ["B", "2i", 0.4792, 0.7734, 0.2542], ["O", "2i", 0.1997, 0.0602, 0.2468], ["O", "2i", 0.2212, 0.2301, 0.7488], ["O", "2i", 0.4621, 0.4919, 0.2674]], "relaxed_in": "r²SCAN+U (U = 3 eV on Cu)", "starting_structure": "a calculated one from the Alexandria database"}, "values": {"magnetic_order": "antiferromagnetic", "kind_of_order_is_decided_in_this_method": true, "net_moment_μB_per_formula_unit": 0.0, "site_moments_μB": {"Cu": [0.77, -0.77], "O1": [0.04, -0.04], "O2": [0.04, -0.04]}, "with_spin_orbit": {"sizes_of_spin_moments_μB": {"Cu": 0.77}}, "without_it_on_the_same_k_points": {"sizes_of_spin_moments_μB": {"Cu": 0.77}}, "list_of_orders": [{"order": "the ground state's order (spins opposed in none of the Cu–Cu pairs at 4.66 Å, all at 4.70 Å and all at 5.52 Å)", "energy_meV_per_magnetic_atom": -0.8}, {"order": "spins opposed in none of the Cu–Cu pairs at 4.66 Å, none at 4.70 Å and all at 5.52 Å", "energy_meV_per_magnetic_atom": -0.4}, {"order": "spins opposed in none of the Cu–Cu pairs at 4.66 Å, all at 4.70 Å and none at 5.52 Å", "energy_meV_per_magnetic_atom": -0.3}, {"order": "parallel spins", "energy_meV_per_magnetic_atom": 0}, {"order": "spins opposed in all of the Cu–Cu pairs at 4.66 Å, none at 4.70 Å and all at 5.52 Å", "energy_meV_per_magnetic_atom": 0.0}]}, "ground_state": {"method": "r²SCAN+U", "program": "dft", "energy_above_hull_meV_per_atom": 42}, "notes_on_the_results": {"notes": ["By their coarse meshes of k-points, the list's energies can be several meV off.", "Spins are parallel out to 4.66 Å, and opposed in all of the Cu–Cu pairs at 4.70 Å and in all at 4.84 Å. The spins form alternating (0 1 −1) layers, 3.5 Å apart.", "This is the lowest state found from nine collinear starts. The list's distances and energies, per Cu, are from rougher runs with fewer k-points, on the structure relaxed from parallel spins. With the full k-points, and relaxed only where that promised a gain, this state lies 0.8 meV per Cu below parallel spins. Relaxing this order promised next to no gain, so its structure is the one to which the parallel start relaxed. The list leaves out further states, from +0.4 up.", "The electrons with a U may settle in several states, and this is the lowest that a search found in this cell."]}}